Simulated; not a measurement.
{"formula": "C10H11Cl4CuN3", "space_group": "P-1", "property": "magnetic ground state among collinear orders", "method": {"name": "r²SCAN+rVV10", "program": "dft", "known_error": "On insulators without a U in our tests, it told rightly whether a magnet has a net moment or is an antiferromagnet in 124 of 135, missed measured ordered moments by 0.4 μB on average, and gave an order to 9 of 22 that really have none. Its competing phases and elements may have used any of our builds. Put on one zero, their energies agreed within 0.13 meV per atom in nine of ten, but about one magnetic run in fifty ended in another state."}, "notes": ["The moments are spins alone, and a site's is that within a sphere whose radius is about 0.4 of its atom's shortest bond.", "A label such as Cl1 counts that element's sites, in the structure's order.", "r²SCAN binds monovalent Cu in halides too weakly against divalent Cu and the metal, by 0.3 to 0.5 eV for each Cu atom in our tests against measurement. So it makes the real CuCl, CuBr and CuI unstable, and halides with less Cu too stable.", "Without a U, the gap in r²SCAN+rVV10 of a compound with moments on an open d shell can be several times too narrow."], "caution": "Some of these results are doubtful; see the notes after them.", "structure": {"cell": {"a": 7.236, "b": 8.887, "c": 11.811, "alpha": 109.39, "beta": 95.25, "gamma": 107.03}, "sites": [["Cu", "2i", 0.196, 0.0073, 0.2679], ["C", "2i", 0.0869, 0.5868, 0.7813], ["C", "2i", 0.1127, 0.7507, 0.8548], ["C", "2i", 0.135, 0.5558, 0.6657], ["C", "2i", 0.2108, 0.6881, 0.6278], ["C", "2i", 0.2351, 0.853, 0.7053], ["C", "2i", 0.3741, 0.5053, 0.1447], ["C", "2i", 0.3802, 0.6159, 0.0833], ["C", "2i", 0.4063, 0.1525, 0.7394], ["C", "2i", 0.4772, 0.5705, 0.2635], ["C", "2i", 0.4896, 0.7864, 0.1399], ["N", "2i", 0.1826, 0.878, 0.8149], ["N", "2i", 0.3016, 0.9863, 0.6687], ["N", "2i", 0.4152, 0.2626, 0.6825], ["H", "2i", 0.0284, 0.4834, 0.8117], ["H", "2i", 0.0781, 0.7884, 0.9451], ["H", "2i", 0.1144, 0.4271, 0.6056], ["H", "2i", 0.1835, 0.9963, 0.8677], ["H", "2i", 0.2554, 0.6683, 0.5405], ["H", "2i", 0.2793, 0.9528, 0.5743], ["H", "2i", 0.2908, 0.3711, 0.1015], ["H", "2i", 0.2966, 0.567, -0.01], ["H", "2i", 0.3445, 0.2205, 0.5918], ["H", "2i", 0.4768, 0.4957, 0.3197], ["H", "2i", 0.5108, 0.1268, 0.9061], ["Cl", "2i", 0.0544, 0.2122, 0.8731], ["Cl", "2i", 0.2055, 0.858, 0.3886], ["Cl", "2i", 0.2828, 0.2634, 0.4214], ["Cl", "2i", 0.3251, 0.1076, 0.1307]], "relaxed_in": "r²SCAN+rVV10", "starting_structure": "a measured one from the Crystallography Open Database"}, "values": {"magnetic_order": "antiferromagnetic", "kind_of_order_is_decided_in_this_method": false, "net_moment_μB_per_formula_unit": 0.0, "site_moments_μB": {"Cu": [0.57, -0.57], "Cl1": [0.08, -0.08], "Cl2": [0.06, -0.06], "Cl3": [0.07, -0.07], "Cl4": [0.08, -0.08]}, "list_of_orders": [{"order": "spins opposed in none of the Cu–Cu pairs at 6.42 Å, all at 6.64 Å, none at 6.77 Å and all at 8.20 Å", "energy_meV_per_magnetic_atom": -0.2}, {"order": "the ground state's order (spins opposed in all of the Cu–Cu pairs at 6.42 Å, all at 6.64 Å, all at 6.77 Å and all at 8.20 Å)", "energy_meV_per_magnetic_atom": -0.2}, {"order": "spins opposed in all of the Cu–Cu pairs at 6.42 Å, all at 6.64 Å, all at 6.77 Å and none at 8.20 Å", "energy_meV_per_magnetic_atom": -0.2}, {"order": "spins opposed in all of the Cu–Cu pairs at 6.42 Å, none at 6.64 Å, none at 6.77 Å and all at 8.20 Å", "energy_meV_per_magnetic_atom": -0.2}, {"order": "parallel spins", "energy_meV_per_magnetic_atom": 0}]}, "ground_state": {"method": "r²SCAN+rVV10", "program": "dft", "energy_above_hull_meV_per_atom": 213}, "notes_on_the_results": {"notes": ["By their coarse meshes of k-points, the list's energies can be several meV off.", "The lowest orders that were compared lie within 1 meV per magnetic atom of each other, so in this method the crystal would order only below about 10 K, if at all, unless other pairs of spins couple more strongly.", "Its volume ends 6% smaller and its cell's a ends 7% shorter than in the measured structure from which it began. The calculation leaves out thermal and zero-point expansion.", "The magnetic order is undecided, since the lowest states are too close to rank with confidence. One of them has a net moment of 1.0 μB per formula unit, and the values are for another. Spins are opposed in all of the Cu–Cu pairs at 6.42 Å and in all at 6.64 Å. The spins form alternating (001) layers, 5.1 to 5.8 Å apart. With its spins parallel, the net moment is 1.00 μB per formula unit, which counts the spin outside the spheres too.", "This is the lowest state found from 22 collinear starts. The list's distances and energies, per Cu, are from rougher runs with fewer k-points, on the structure relaxed from parallel spins. With the full k-points, and relaxed only where that promised a gain, this state lies 0.2 meV per Cu below parallel spins. Relaxing this order promised next to no gain, so its structure is the one to which the parallel start relaxed. The gap depends on the order: in r²SCAN+rVV10 and on the same k-points, another state, with a net moment of 1.0 μB per formula unit, has a gap that is 0.08 eV narrower. The list leaves out further states, from −0.1 up."]}}